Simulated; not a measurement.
{"series": "A metal's adatom takes a ligand from the terrace and desorbs (the metal and its face: Ru on Ru(0001); the element that it takes: Cl; the atoms of that element that it already has: 0; the atoms of that element on the cell's terrace: 6)", "what_changes": "its other ligands, which are O atoms", "about": "These values are gathered from the members' own records, and the series may have further members that aren't given here. A pair of members is compared in the methods that have both. The methods disagree on it if two put it in opposite orders, each by more than any stated margin, and it's otherwise too close to tell if one is within that margin. Signs are counted likewise. A percentage is null where the mean size is within the margin. Agreement between methods doesn't show that they're right.", "quantities": [{"quantity": "the barrier to the ligand's uptake, from the lowest earlier minimum, in eV"}, {"quantity": "the reaction energy of the ligand's uptake, to the lowest adsorbed product found, in eV", "methods_and_checks": ["Plane-wave PAW DFT on slabs in the DFT code, with no zero-point terms. A learned potential proposed the structures, r²SCAN+rVV10 converged them, and any other method is a single point on those. This sort of step hasn't been checked against measurements. In a related check of 14 measured bonds of H, O, Cl and I atoms to metals, r²SCAN+rVV10 overbound by a mean 12% (28% in the four with a halogen), where RPBE erred by 5%. RPBE has no dispersion term, so can put a state that dispersion binds, as it does a large adsorbed molecule, far too high. The methods' agreement is therefore also counted without it."], "agreement": {"margin": 0.03, "all methods but RPBE": {"on_each_pair's_order": {"agree": 3, "disagree": 0}}, "all methods": {"on_each_pair's_order": {"agree": 3, "disagree": 0}}, "rev-vdW-DF2 against r²SCAN+rVV10": {"on_each_pair's_order": {"agree": 3, "disagree": 0}, "mean_difference": 0.06, "mean_absolute_difference_as_percent_of_the_mean_size": 17.5}, "RPBE against r²SCAN+rVV10": {"on_each_pair's_order": {"agree": 3, "disagree": 0}, "mean_difference": 0.00667, "mean_absolute_difference_as_percent_of_the_mean_size": 48.2}}}, {"quantity": "the desorption energy of the lowest adsorbed product found, in eV", "methods_and_checks": ["Plane-wave PAW DFT on slabs in the DFT code, with no zero-point terms. A learned potential proposed the structures, r²SCAN+rVV10 converged them, and any other method is a single point on those. This sort of step hasn't been checked against measurements. In a related check of 14 measured bonds of H, O, Cl and I atoms to metals, r²SCAN+rVV10 overbound by a mean 12% (28% in the four with a halogen), where RPBE erred by 5%. RPBE has no dispersion term, so can put a state that dispersion binds, as it does a large adsorbed molecule, far too high. The methods' agreement is therefore also counted without it."], "agreement": {"margin": 0.03, "all methods but RPBE": {"on_each_pair's_order": {"agree": 3, "disagree": 0}}, "all methods": {"on_each_pair's_order": {"agree": 3, "disagree": 0}}, "rev-vdW-DF2 against r²SCAN+rVV10": {"on_each_pair's_order": {"agree": 3, "disagree": 0}, "mean_difference": -0.29, "mean_absolute_difference_as_percent_of_the_mean_size": 6.2}, "RPBE against r²SCAN+rVV10": {"on_each_pair's_order": {"agree": 3, "disagree": 0}, "mean_difference": -2.01, "mean_absolute_difference_as_percent_of_the_mean_size": 41.6}}}, {"quantity": "the reaction energy, to the product in the gas, in eV", "methods_and_checks": ["Plane-wave PAW DFT on slabs in the DFT code, with no zero-point terms. A learned potential proposed the structures, r²SCAN+rVV10 converged them, and any other method is a single point on those. This sort of step hasn't been checked against measurements. In a related check of 14 measured bonds of H, O, Cl and I atoms to metals, r²SCAN+rVV10 overbound by a mean 12% (28% in the four with a halogen), where RPBE erred by 5%. RPBE has no dispersion term, so can put a state that dispersion binds, as it does a large adsorbed molecule, far too high. The methods' agreement is therefore also counted without it."], "agreement": {"margin": 0.03, "all methods but RPBE": {"on_each_pair's_order": {"agree": 2, "disagree": 0, "too_close_to_tell": 1}}, "all methods": {"on_each_pair's_order": {"agree": 1, "disagree": 0, "too_close_to_tell": 2}}, "rev-vdW-DF2 against r²SCAN+rVV10": {"on_each_pair's_order": {"agree": 2, "disagree": 0, "too_close_to_tell": 1}, "mean_difference": -0.237, "mean_absolute_difference_as_percent_of_the_mean_size": 7.4}, "RPBE against r²SCAN+rVV10": {"on_each_pair's_order": {"agree": 1, "disagree": 0, "too_close_to_tell": 2}, "mean_difference": -2.01, "mean_absolute_difference_as_percent_of_the_mean_size": 43.1}}}]}